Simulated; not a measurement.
{"formula": "Ca2Cu7Ga", "space_group": "P-4m2", "property": "optical response and colour of a metal", "method": {"name": "r²SCAN", "program": "dft", "known_error": "In our tests on 21 metals, its reflectance near 633 nm missed the measured one by 4 percentage points in the median, but by 19 to 28 in copper, TiN and AuAl₂, and in an earlier test by 38 in VN."}, "notes": ["The spectrum is that of independent particles, without local fields or spin–orbit coupling. The free electrons' damping isn't calculated, but taken as 0.1 eV. The transitions between bands are smeared by 0.1 eV, and their lifetimes, which would smooth peaks and dips, are left out.", "A reflectance is a flat surface's at normal incidence, and the colour is that of its mirror reflection in daylight. They and ε are means over polarisations. The film is free-standing and has that mean ε, and the sunlight is AM1.5G. The sphere is far smaller than the wavelength, and a value for a range is a mean over photon energy.", "r²SCAN puts the filled d bands of Cu too high, so any transitions from them begin too low, in a true metal by some tenths of an eV.", "The lowest plasmon is taken as the first energy at which ε₁ rises through zero with an ε₂ under 2, or under 5 if that zero is sharp. The strongest peak of energy loss can lie far higher. Over 8 eV ε₁ often grazes zero, so the plasmon can be many eV wide, and another zero could have counted. Its energy hasn't been tested against measurement."], "structure": {"cell": {"a": 3.976, "c": 10.36}, "sites": [["Ca", "2g", 0, 0.5, 0.244], ["Cu", "1a", 0, 0, 0], ["Cu", "1b", 0.5, 0.5, 0], ["Cu", "1c", 0.5, 0.5, 0.5], ["Cu", "2g", 0, 0.5, 0.6378], ["Cu", "2g", 0, 0.5, 0.868], ["Ga", "1d", 0, 0, 0.5]], "relaxed_in": "r²SCAN", "starting_structure": "a calculated one from the Alexandria database"}, "values": {"unscreened_plasma_energy_of_free_electrons_eV": 5.54, "least_unscreened_plasma_energy_over_polarisations_eV": 4.84, "polarisation_of_plasmon_and_onset": "across c", "lowest_plasmon_eV": 11.23, "interband_onset_eV": null, "reflectance_percent": {"450 nm": 61, "550 nm": 70, "633 nm": 78, "650 nm": 79}, "permittivity_at_633_nm": {"ε1": -15, "ε2": 8.7}, "interband_ε2": {"0.5 eV": 110, "0.75 eV": 60, "1 eV": 42, "1.25 eV": 22, "1.5 eV": 16, "2 eV": 8.0, "3 eV": 5.9, "5 eV": 4.1}, "plasmonic_quality_−ε1/ε2_at_633_nm": 1.7, "colour_CIELAB": {"L*": 87, "a*": 3, "b*": 9, "C*": 9}, "sunlight_absorbed_by_an_opaque_piece_percent": 24, "daylight_through_a_10_nm_film_percent": 40, "width_of_hyperbolic_range_eV": 0.0, "absorption_of_a_small_sphere_in_water_um2_per_um3": {"400 to 700 nm": 27, "700 to 1350 nm": 2.7}, "mean_interband_ε2_from_800_to_2500_nm": 44}, "ground_state": {"method": "r²SCAN", "program": "dft", "energy_above_hull_meV_per_atom": 112, "magnetic_order": "none"}, "notes_on_the_results": {"notes": ["The free electrons' plasma energy is 5.54 eV (5.9 across c and 4.8 along c). The plasmon is given for light polarised across c, where the crystal conducts best. With the transitions between bands, the lowest plasmon lies at 11.23 eV, where that polarisation's ε₁ rises through zero and ε₂, with the free electrons' part, is 0.99.", "For light polarised across c, the ε₂ of the transitions between bands is already over 1 at 0.3 eV, the lowest energy that is looked at, so no onset is given. A clear window, in which it stays under 1 just above the plasmon, is looked for only where the plasmon lies under 5 eV.", "The absorption of a small sphere of it in water has no strong, clear peak between 0.5 and 5 eV, but rises to 123 μm² per μm³ by 5 eV. The sphere's plasmon needs ε₁ near −3.5 and a small ε₂."]}, "run_times": {"this_property": ["r²SCAN single point with independent-particle optics (10 atoms, 384 k-points, 192-point k-mesh for the optics, 147 bands, k·p interpolation between the k-points): 2.8 min on 4 vCPUs (Intel Xeon)."]}}